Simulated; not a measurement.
{"formula": "NiInF6", "space_group": "P-1", "property": "refractive index and optical absorption", "method": {"name": "r²SCAN+U by independent particles, moved to HSE06's gap, without excitons, local fields, phonons or spin–orbit coupling", "program": "dft", "known_error": "We have no test on magnets, and in our tests on 54 other crystals with direct gaps over 1.2 eV, it missed the refractive index measured below the gap by 3% on average."}, "notes": ["Spin–orbit coupling, which is left out, may change the gap and this spectrum.", "The onsets share the error of HSE06's gap. In our tests on 44 magnetic insulators of 3d metals, HSE06 missed the measured gap, mostly an edge of absorption, by 0.7 eV on average, and was usually too wide.", "Coordinates of k are in the reciprocal axes of the conventional cell.", "The remaining notes are on the crystal's structure and ground state.", "In our tests on five chlorides and bromides, the gap in r²SCAN with a U was up to 1.5 eV too narrow. We have tested no fluoride, whose gap may be several eV too narrow.", "r²SCAN+U can choose the wrong magnetic order, or give one to a crystal that really has none.", "With a U, an order of the d orbitals can distort a crystal far more than it really does."], "caution": "Some of these results are doubtful; see the notes after them.", "values": {"refractive_index_at_long_wavelengths": 1.64, "electronic_permittivity": 2.7, "refractive_index_at_589_nm": 1.69, "refractive_index_at_589_nm_by_polarisation": {"at 62° from a": 1.57, "at 36° from a": 1.73, "at 25° from c": 1.76}, "birefringence_at_long_wavelengths": 0.155, "birefringence_at_589_nm": 0.183, "abbe_number": 16, "onset_of_direct_absorption_at_1_per_μm_eV": 3.09, "onset_above_band_gap_eV": 0.22, "onset_of_direct_absorption_at_10_per_μm_eV": 4.28, "direct_absorption_at_589_nm_per_μm": 0, "efficiency_of_an_ideal_solar_cell_0.5_μm_thick_by_direct_absorption_percent": 2.3}, "structure": {"cell": {"a": 4.911, "b": 4.969, "c": 5.35, "alpha": 64.76, "beta": 62.79, "gamma": 62.14}, "sites": [["Ni", "1a", 0, 0, 0], ["In", "1h", 0.5, 0.5, 0.5], ["F", "2i", 0.0807, 0.7732, 0.7678], ["F", "2i", 0.2385, 0.6139, 0.2445], ["F", "2i", 0.372, 0.0893, 0.765]], "relaxed_in": "r²SCAN+U (U = 2.4 eV on Ni)", "starting_structure": "a calculated one, made by putting other elements into a structure from the Materials Project or the Crystallography Open Database and relaxing it with the learned potential PET-OMat"}, "ground_state": {"method": "r²SCAN+U", "program": "dft", "energy_above_hull_meV_per_atom": 23, "magnetic_order": "ferromagnetic", "kind_of_order_is_decided_in_this_method": false}, "notes_on_the_results": {"notes": ["Every transition is moved up by 1.82 eV, which makes the least direct gap 3.08 eV, as in HSE06. The band gap in HSE06 is 2.87 eV, and without phonons nothing is absorbed between the two.", "The transition across r²SCAN+U's least direct gap, at a point near k = (0.31, 0.18, −0.1), is weak: its Kane energy 2|p|²/m is 0.02 eV, as a mean over polarisations. No transition at that point up to 3.0 eV higher has a mean Kane energy of 1 eV.", "The polarisations' onsets lie close together: their spread, from where one reaches 1 per μm to where all do, is 0.03 eV.", "Up to 10 eV, the mean ε₂, smoothed, has 5 peaks, of which the lowest in energy and the most prominent are 0.68 at 3.2 eV, 1.4 at 4.8 eV, 2.3 at 6.7 eV and 1.7 at 8.2 eV.", "The mean indices, the absorption, its onsets and the efficiency are from n and k averaged over the three principal polarisations, whose permittivities are the eigenvalues of the complex tensor. The electronic permittivity is the mean of those eigenvalues in the static limit, and so needn't be the mean index squared.", "Sunlight (AM1.5G) offers 2.6 mA/cm² above the band gap of 2.87 eV, of which a film 500 nm thick on a mirror, with no reflection at its front, absorbs 1.0 by direct transitions. With only the radiative loss of a perfect absorber with that gap, a film's efficiency would be 2.3%. That is as uncertain as the absorption near the edge.", "The shift exceeds the gap that it corrects, so the strength of the absorption near the edge is uncertain. Where that absorption is strong, the index is uncertain too, even at long wavelengths. In a magnet one shift for all transitions is crude, and those within an ion's own shell, which colour many such crystals, are missing.", "The remaining notes are on the crystal's structure and ground state.", "The crystal's relaxation began in space group R-3 with 8 atoms in the primitive cell, and didn't keep that symmetry.", "The magnetic order is undecided, since the lowest states are too close to rank with confidence.", "The gap depends on the order: in r²SCAN+U and on the same k-points, another state, with opposed spins and no net moment, has a gap that is 0.15 eV wider."]}, "run_times": {"this_property": ["HSE06 single point with band energies (8 atoms, 80 k-points, bands at 6 k-points, spin-polarised): 39 s on 16 vCPUs (AMD EPYC).", "r²SCAN+U single point with independent-particle optics, 2 runs (8 atoms, 448 k-points, spin-polarised): 60 s (1 k-point for the optics, 16 empty bands) and 4.5 min (28 empty bands) on 16 vCPUs (AMD EPYC).", "Together these used 99 vCPU-minutes."]}}